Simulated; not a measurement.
{"formula": "Ti2RhPtGa2", "space_group": "P-6m2", "property": "orbital make-up of the electronic states", "method": {"name": "r²SCAN, with Löwdin's projections of the states", "program": "our DFT code", "known_error": "In our tests on 61 crystals, our DFT code and VASP agreed within 0.05 eV on a centre and 1 point on a share nine times in ten, but another choice of orbitals often changes a share by 10 to 60% of itself, and typically moves a centre by 0.1 eV, or by 0.3 for an early metal's d and 0.7 for a metal's p."}, "notes": ["Our DFT code projects the states on free atoms' orbitals, made orthogonal by Löwdin's method, and our own script averages over energy, so counts and shares are approximate.", "A shell's centre is the mean energy of the middle 80% of its filled states, over all its element's atoms, and its marks are the means around their 10% and 90% points. Its count includes its share of the bonds, so a formally empty shell has one too.", "Energies are from the Fermi level, and states are counted down to −12 eV, or −17 for Ti 3d, Ga 4s and Ga 4p. A shell may have gaps between its marks, so its centre is a mean and needn't be a level. Weight in a distant band can pull a mark far out, and the centre too.", "Densities of states are of both spins, and are converged to about 5%, except beside narrow peaks and in dips. Those at the Fermi level are averaged over about 0.1 eV, so beside a steep edge they take in its tail.", "The rest of the states lies in shells that aren't named, such as most elements' outer s, or in no orbital, as between the atoms. Most metals' empty p shells aren't projected on, so their neighbours' counts and shares take in part of that weight.", "These states are calculated without spin–orbit coupling, which would split Pt 5d."], "caution": "The crystal's structure or ground state is in some doubt; see the notes after the results.", "structure": {"cell": {"a": 4.365, "c": 5.439}, "sites": [["Ti", "2g", 0, 0, 0.2388], ["Rh", "1c", "1/3", "2/3", 0], ["Pt", "1f", "2/3", "1/3", 0.5], ["Ga", "1d", "1/3", "2/3", 0.5], ["Ga", "1e", "2/3", "1/3", 0]], "relaxed_in": "r²SCAN", "starting_structure": "a calculated one from the Open Quantum Materials Database"}, "values": {"filled_shells": {"Ti 3d": {"electrons_per_atom": 2.8, "centre_eV": -2.05, "lower_mark_eV": -5.3, "upper_mark_eV": -0.5}, "Rh 4d": {"electrons_per_atom": 8.3, "centre_eV": -2.92, "lower_mark_eV": -4.6, "upper_mark_eV": -1.4}, "Pt 5d": {"electrons_per_atom": 8.9, "centre_eV": -4.16, "lower_mark_eV": -5.7, "upper_mark_eV": -2.2}, "Ga 4s": {"electrons_per_atom": 1.2, "centre_eV": -7.41, "lower_mark_eV": -9.2, "upper_mark_eV": -2.6}, "Ga 4p": {"electrons_per_atom": 2.5, "centre_eV": -3.51, "lower_mark_eV": -6.5, "upper_mark_eV": -0.8}}, "states_at_the_fermi_level_per_eV_per_atom": 0.62, "mean_states_per_eV_per_atom_in_ranges_from_the_fermi_level": {"−1.5 to 0 eV": 0.62, "−0.3 to 0 eV": 0.46, "0 to 0.3 eV": 0.58, "0 to 1.5 eV": 0.84}, "shares_at_the_fermi_level_percent": {"Ti 3d": 55, "Ga 4p": 16, "Rh 4d": 12, "Pt 5d": 8, "Ga 4s": 3, "the rest": 7}, "states_at_the_fermi_level_per_eV_per_atom_of_its_element": {"Ti 3d": 1.03, "Rh 4d": 0.43, "Pt 5d": 0.28, "Ga 4s": 0.048, "Ga 4p": 0.3}}, "ground_state": {"method": "r²SCAN", "program": "our DFT code", "energy_above_hull_meV_per_atom": 27, "magnetic_order": "antiferromagnetic"}, "notes_on_the_results": {"notes": ["Within 1.5 eV of the Fermi level the density of states, per eV and atom and averaged over about 0.1 eV, is highest (1.33) at the upper end of that range. Within 1.5 eV of the Fermi level it is lowest (0.41) at −0.40 eV.", "The remaining notes are on the crystal's structure and ground state.", "Only some starts reach its moments, and DFT often gives such a metal moments that the real one lacks, so this one's may not be real."]}, "run_times": {"this_property": ["Our DFT code, r²SCAN single point with density of states (12 atoms, 9×9×9 k-mesh, 17×17×17 k-mesh for the density of states, spin-polarised): 3.4 min on 16 vCPUs (AMD EPYC)."]}}